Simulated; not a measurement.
{"formula": "AcAsS3", "space_group": "Pna2_1", "property": "orbital make-up of the electronic states", "method": {"name": "r²SCAN+rVV10, with Löwdin's projections of the states", "program": "our DFT code", "known_error": "In our tests on 61 crystals, our DFT code and VASP agreed within 0.05 eV on a centre and 1 point on a share nine times in ten, but another choice of orbitals often changes a share by 10 to 60% of itself, and typically moves a centre by 0.1 eV, or by 0.3 for an early metal's d and 0.7 for a metal's p."}, "notes": ["Our DFT code projects the states on free atoms' orbitals, made orthogonal by Löwdin's method, and our own script averages over energy, so counts and shares are approximate.", "A shell's centre is the mean energy of the middle 80% of its filled states, over all its element's atoms, and its marks are the means around their 10% and 90% points. Its count includes its share of the bonds, so a formally empty shell has one too.", "Energies are from the valence-band top, and states are counted down to −12 eV, or −17 for Ac 6d, As 4s, As 4p and S 3p. A shell may have gaps between its marks, so its centre is a mean and needn't be a level. Weight in a distant band can pull a mark far out, and the centre too.", "The shares of the highest filled and the lowest empty state are means over any states that are degenerate with them. Those within 0.3 eV can differ, since a flatter band nearby can outweigh that state.", "The rest of the states lies in shells that aren't named, such as most elements' outer s, or in no orbital, as between the atoms. Most metals' empty p shells aren't projected on, so their neighbours' counts and shares take in part of that weight.", "The d shell of Ac is wide enough to take in part of the neighbours' states, so its weight in the filled states can be too high.", "The f shell of Ac is empty in the free atom, so its count is mixed in from other states, and its weight in the filled states depends much on the projection.", "r²SCAN puts the empty f levels of Ac too low, so their share of the lowest empty states can be too high.", "The values leave out spin–orbit coupling.", "The remaining notes are on the crystal's structure and ground state.", "The gap in r²SCAN+rVV10 is typically 20 to 30% too narrow, by our tests."], "values": {"filled_shells": {"Ac 6d": {"electrons_per_atom": 1.7, "centre_eV": null, "lower_mark_eV": null, "upper_mark_eV": -1.7}, "Ac 5f": {"electrons_per_atom": 0.4, "centre_eV": -2.82, "lower_mark_eV": -6.6, "upper_mark_eV": -1.3}, "As 4s": {"electrons_per_atom": 1.8, "centre_eV": -10.37, "lower_mark_eV": -15.3, "upper_mark_eV": -1.5}, "As 4p": {"electrons_per_atom": 2.7, "centre_eV": null, "lower_mark_eV": null, "upper_mark_eV": -1.7}, "S 3p": {"electrons_per_atom": 4.6, "centre_eV": -2.92, "lower_mark_eV": -5.9, "upper_mark_eV": -1.3}}, "shares_within_0.3_eV_of_the_valence_band_top_percent": {"S 3p": 48, "As 4p": 25, "As 4s": 17, "Ac 6d": 6, "Ac 5f": 1, "the rest": 4}, "shares_within_0.3_eV_of_the_conduction_band_bottom_percent": {"As 4p": 34, "Ac 6d": 22, "S 3p": 21, "As 4s": 6, "Ac 5f": 4, "the rest": 13}, "shares_of_the_highest_filled_state_percent": {"S 3p": 42, "As 4p": 28, "As 4s": 19, "Ac 6d": 8, "the rest": 3}, "shares_of_the_lowest_empty_state_percent": {"As 4p": 35, "Ac 6d": 24, "S 3p": 18, "As 4s": 6, "Ac 5f": 4, "the rest": 14}}, "structure": {"cell": {"a": 7.671, "b": 6.545, "c": 9.817}, "sites": [["Ac", "4a", 0.1093, 0.0428, 0], ["As", "4a", 0.0498, 0.5351, 0.2189], ["S", "4a", 0.0127, 0.3908, 0.4986], ["S", "4a", 0.1759, 0.8285, 0.2957], ["S", "4a", 0.1979, 0.8465, 0.6936]], "relaxed_in": "r²SCAN+rVV10", "starting_structure": "a calculated one from the Alexandria database"}, "ground_state": {"method": "r²SCAN+rVV10", "program": "our DFT code", "energy_above_hull_meV_per_atom": 0, "magnetic_order": "none"}, "notes_on_the_results": {"notes": ["Part of Ac 6d lies far down, among the s bands, which pull its lower mark down to −13.5 eV, and can pull its centre too, which comes out at −4.84 eV, so neither is given as a value.", "Part of As 4p lies far down, among the s bands, which pull its lower mark down to −13.0 eV, and can pull its centre too, which comes out at −5.46 eV, so neither is given as a value."]}, "run_times": {"this_property": ["Our DFT code, r²SCAN+rVV10 single point with density of states (20 atoms, 48 k-points, 432-point k-mesh for the density of states): 3.6 min on 16 vCPUs (Intel Xeon)."]}}